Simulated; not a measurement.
{"formula": "Mn2PtAuSb2", "space_group": "R3m", "property": "Mössbauer parameters", "of": {"nucleus": "197Au"}, "method": {"name": "r²SCAN", "program": "dft", "known_error": "Those of linear gold(I) were 11 to 38% too small, and those of square-planar gold(III) up to 1.9 mm/s off, most of all where the measured one is near zero. These runs use the DFT code's usual PAW data, as the ground state did."}, "notes": ["The hyperfine field rests on the calculated magnetic order, leaves out its orbital and dipolar parts, which can be as large, and isn't given as a value. It has hardly been tested at this nucleus, and may be several times off.", "Spin–orbit coupling is left out, which can move the gradients at and beside Pt, Au and Sb. In our tests it moved some heavy elements' by next to nothing, and Bi's in Bi₂Se₃ by over half.", "The gradients are those of the magnetic state, whose order, uneven filling of the orbitals or slight distortion can give a site a gradient or an asymmetry that the structure's symmetry forbids.", "The line was fitted to shifts from −1.47 to +2.45 mm/s, so one outside that range may be further off.", "The remaining notes are on the crystal's structure and ground state.", "r²SCAN can give a metal moments that are too large, or that the real one lacks, and can choose the wrong order.", "r²SCAN's large moments on Mn made several metals' volumes over 5% too large in our tests."], "values": {"sites": {"Au": {"isomer_shift_mm_per_s": null, "quadrupole_splitting_mm_per_s": -0.03, "Vzz_1e21_V_per_m2": -0.31, "asymmetry": 0, "Vzz_axis": "along c (along its bonds to Mn and Sb)", "contact_hyperfine_field_T": null}}}, "structure": {"cell": {"a": 4.461, "c": 21.947}, "sites": [["Mn", "3a", 0, 0, 0], ["Mn", "3a", 0, 0, 0.4946], ["Pt", "3a", 0, 0, 0.1214], ["Au", "3a", 0, 0, 0.6231], ["Sb", "3a", 0, 0, 0.2438], ["Sb", "3a", 0, 0, 0.75]], "relaxed_in": "r²SCAN", "starting_structure": "a calculated one from the Alexandria database"}, "ground_state": {"method": "r²SCAN", "program": "dft", "energy_above_hull_meV_per_atom": 15, "magnetic_order": "ferromagnetic"}, "notes_on_the_results": {"notes": ["The parameters are for atoms at rest. Velocities are for the γ ray of 77.3 keV. The splitting has the sign of eQVzz, for the ground level's tabulated quadrupole moment Q of +547 mb (Stone, IAEA, INDC(NDS)-0833, 2021).", "At Au the isomer shift comes out as +3.45 mm/s.", "At Au the calculation gives a contact hyperfine field of −36.2 T, counted as positive along the crystal's net spin moment.", "By Löwdin's projections in the DFT code, Au's d orbitals hold 9.63 electrons, and dxy + dx²−y² − (dxz + dyz)/2 − dz² is 0.00, with z along the axis of Vzz. These counts move charge from anions to cations, so they compare only between sites with like neighbours, and to about 0.03 electron. A positive imbalance makes Vzz more positive, but uneven p orbitals, which aren't counted, often outweigh it.", "The isomer shift is against a source in Pt, from the density at the nucleus by a straight line that is fitted to the measured shifts of 12 sites. It misses those by nearly a fifth of their range, so the shift isn't given as a value."]}, "run_times": {"this_property": ["r²SCAN single point with electric field gradients (6 atoms, 2,916 k-points, spin-polarised): 42 s on 16 vCPUs (Intel Xeon).", "r²SCAN single point with electric field gradients on a coarser k-mesh as a check (6 atoms, 1,372 k-points, spin-polarised): 3.0 min on 4 vCPUs (Intel Xeon).", "r²SCAN single point (6 atoms, 864 k-points, spin-polarised): 4.0 min on 4 vCPUs (Intel Xeon).", "Together these used 39 vCPU-minutes."]}}